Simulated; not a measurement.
{"formula": "WCo7", "space_group": "P-6m2", "property": "phonon spectrum", "method": {"name": "harmonic phonons by finite displacements in r²SCAN", "program": "The DFT code for the forces and phonopy 4.13 for the interpolation, with our own scripts for the force constants and sums", "known_error": "In our tests on crystals that r²SCAN makes magnetic metals, the highest optical frequency at Γ, without any longitudinal shift, was typically 4% from the measured one and at worst 19% (12 crystals), but it gave a stable ferromagnet (hcp Co) a large imaginary mode in two programs."}, "notes": ["The force constants are from frozen waves at 4 distinct wavevectors, on a superlattice that is at least 8 Å across. One 10.5 Å across wasn't run, since it might have passed our limits on one calculation's memory, time or number of runs.", "The electrons are smeared by 0.15 eV, which weakens any anomaly that comes from the Fermi surface.", "On a superlattice under 10 Å across the displacements may be off by 5% or more, since it has few of the long waves on which they rest.", "The sums over the modes are given whether or not the crystal survives to each temperature, and leave out anharmonicity, thermal expansion, the electrons' part and the spins' part.", "The k-points can move a metal's low modes far: in our tests a denser mesh raised one by half in one metal, and made a large imaginary one real in another.", "An instability that the Fermi surface causes between the calculated wavevectors could be missed, as could a weak one to a uniform strain.", "The Debye temperature is that of a Debye spectrum with the same mean frequency, and can lie far from the usual one, which rests on the sound waves.", "The dispersion's lines are in the reciprocal axes of the conventional cell, and run from Γ up to the wave that doubles the primitive cell. A point with * is interpolated, which is least sure for the lowest branches, and can make a real mode imaginary. On a superlattice under 10 Å across, a low mode with * can be off by half or more, as one was in our test of HfVGe.", "The values leave out spin–orbit coupling.", "The remaining notes are on the crystal's structure and ground state.", "r²SCAN puts the magnetic metals Cr, Fe and Co too low in energy beside many of their compounds, so one that has been made can seem unstable, most of all where that element is among its competing phases.", "r²SCAN can give a metal moments that are too large, or that the real one lacks, and can choose the wrong order."], "structure": {"cell": {"a": 5.03, "c": 4.048}, "sites": [["W", "1a", 0, 0, 0], ["Co", "1d", "1/3", "2/3", 0.5], ["Co", "3j", 0.4991, 0.5009, 0], ["Co", "3k", 0.8277, 0.1723, 0.5]], "relaxed_in": "r²SCAN", "starting_structure": "an ordered model of a disordered alloy, made by putting other elements into a structure from the Materials Project or the Crystallography Open Database and relaxing it with the learned potential PET-OMat"}, "values": {"has_imaginary_modes": false, "highest_frequency_cm-1": 295, "optical_frequencies_at_gamma_cm-1": [111, 111, 119, 154, 161, 161, 182, 182, 185, 185, 210, 213, 231, 231, 234, 257, 257, 270, 273, 273, 287], "frequencies_at_zone_boundary_cm-1": {"A": [83, 83, 94, 94, 107, 146, 149, 149, 166, 166, 174, 178, 178, 193, 193, 212, 212, 238, 264, 264, 283, 288, 288, 294], "M": [89, 91, 114, 116, 150, 156, 167, 178, 179, 189, 192, 200, 213, 217, 224, 228, 232, 242, 243, 243, 250, 251, 269, 279], "L": [112, 118, 134, 138, 146, 148, 156, 166, 167, 172, 180, 192, 208, 210, 210, 221, 246, 246, 261, 264, 266, 268, 278, 295]}, "dispersion_cm-1": {"(ζ, 0, 0)": {"ζ = 0": [0, 0, 0, 111, 111, 119, 154, 161, 161, 182, 182, 185, 185, 210, 213, 231, 231, 234, 257, 257, 270, 273, 273, 287], "ζ = 1/8*": [28, 30, 58, 113, 119, 119, 156, 162, 167, 179, 183, 187, 189, 210, 215, 230, 231, 234, 255, 255, 268, 272, 274, 285], "ζ = 1/4*": [54, 58, 108, 117, 120, 139, 160, 169, 170, 184, 185, 188, 196, 212, 221, 230, 233, 233, 250, 250, 263, 266, 275, 281], "ζ = 3/8*": [77, 80, 117, 119, 140, 161, 164, 165, 176, 188, 190, 197, 209, 213, 226, 230, 232, 234, 245, 246, 255, 258, 272, 278], "ζ = 1/2": [89, 91, 114, 116, 150, 156, 167, 178, 179, 189, 192, 200, 213, 217, 224, 228, 232, 242, 243, 243, 250, 251, 269, 279]}, "(ζ, ζ, 0)": {"ζ = 0": [0, 0, 0, 111, 111, 119, 154, 161, 161, 182, 182, 185, 185, 210, 213, 231, 231, 234, 257, 257, 270, 273, 273, 287], "ζ = 1/6*": [62, 70, 113, 121, 128, 140, 166, 166, 169, 187, 188, 192, 196, 212, 224, 227, 232, 235, 249, 249, 259, 267, 274, 279], "ζ = 1/4*": [86, 101, 123, 130, 138, 151, 154, 176, 187, 191, 194, 198, 210, 214, 220, 231, 235, 242, 243, 243, 249, 261, 270, 272], "ζ = 1/3*": [94, 118, 133, 135, 136, 138, 150, 183, 190, 193, 196, 202, 211, 215, 221, 231, 239, 241, 241, 244, 253, 255, 266, 268], "ζ = 1/2": [89, 91, 114, 116, 150, 156, 167, 178, 179, 189, 192, 200, 213, 217, 224, 228, 232, 242, 243, 243, 250, 251, 269, 279]}, "(0, 0, ζ)": {"ζ = 0": [0, 0, 0, 111, 111, 119, 154, 161, 161, 182, 182, 185, 185, 210, 213, 231, 231, 234, 257, 257, 270, 273, 273, 287], "ζ = 1/8*": [23, 23, 65, 112, 112, 120, 157, 159, 159, 173, 173, 187, 187, 203, 213, 230, 230, 237, 252, 252, 274, 278, 278, 287], "ζ = 1/4*": [45, 45, 100, 113, 113, 138, 155, 155, 163, 163, 164, 186, 186, 190, 212, 218, 218, 241, 255, 255, 281, 284, 284, 287], "ζ = 3/8*": [67, 67, 105, 105, 105, 151, 151, 151, 162, 162, 171, 182, 182, 197, 201, 201, 212, 241, 262, 262, 283, 287, 287, 292], "ζ = 1/2": [83, 83, 94, 94, 107, 146, 149, 149, 166, 166, 174, 178, 178, 193, 193, 212, 212, 238, 264, 264, 283, 288, 288, 294]}}, "density_of_states": {"bin_width_cm-1": 20, "percent_of_modes": [0, 0, 1, 1, 3, 6, 9, 9, 12, 14, 10, 10, 9, 13, 5]}, "mean_frequency_cm-1": 195, "mean_frequency_by_element_cm-1": {"W": 132, "Co": 204}, "debye_temperature_of_the_mean_frequency_K": 375, "widest_gap_cm-1": 0, "zero_point_energy_meV_per_atom": 36.3, "vibrational_free_energy_meV_per_atom": {"50 K": 36, "100 K": 34, "200 K": 19, "298 K": -5, "600 K": -124, "1000 K": -340}, "vibrational_entropy_J_per_K_mol_atoms": {"50 K": 1.5, "100 K": 7.5, "200 K": 19.8, "298 K": 28.7, "600 K": 45.4, "1000 K": 58.0}, "isochoric_heat_capacity_J_per_K_mol_atoms": {"50 K": 4.3, "100 K": 13.6, "200 K": 21.0, "298 K": 23.1, "600 K": 24.5, "1000 K": 24.8}, "isochoric_specific_heat_at_298_K_J_per_g_K": 0.309, "mean_on_site_force_constant_N_per_m": {"W": 214, "Co": 155}, "rms_displacement_along_one_axis_at_298_K_Å": {"W": 0.058, "Co": 0.066}, "rms_displacement_along_one_axis_at_0_K_Å": {"W": 0.028, "Co": 0.039}, "rms_displacement_by_axis_at_298_K_Å": {"W": {"c": 0.062, "perpendicular to c": 0.056}, "Co": {"c": 0.066, "perpendicular to c": 0.066}}}, "ground_state": {"method": "r²SCAN", "program": "dft", "energy_above_hull_meV_per_atom": 161, "magnetic_order": "ferromagnetic"}, "notes_on_the_results": {"notes": ["The zone's boundary is listed only where a wave doubles the cell. The softest mode there has 68% of its kinetic energy on W and 32% on Co, and moves the atoms mostly perpendicular to c. W moves furthest.", "The spectrum has no gap wider than 6 cm⁻¹.", "The forces are those of its calculated ferromagnetic order at 0 K."]}, "run_times": {"this_property": ["r²SCAN single point (8 atoms, 1,200 k-points, spin-polarised): 49 s on 4 vCPUs (AMD EPYC).", "r²SCAN single point, 26 runs (spin-polarised): from 57 s (8 atoms, 1,200 k-points) to 2.9 min (16 atoms, 600 k-points) on 16 vCPUs (AMD EPYC), summing to 53 min.", "phonopy, phonon spectrum and thermal properties from given force constants (8 atoms): 3 s on 4 vCPUs (Intel Xeon).", "phonopy, phonon density of states from given force constants (8 atoms): 2 s on 4 vCPUs (AMD EPYC).", "phonopy, phonon dispersion from given force constants (8 atoms): 2 s on 4 vCPUs (AMD EPYC).", "Together these used 14 vCPU-hours."]}}